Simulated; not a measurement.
{"formula": "Mg5Rh4Ir", "space_group": "P4/mmm", "property": "Mössbauer parameters", "of": {"nucleus": "193Ir"}, "method": {"name": "r²SCAN", "program": "dft", "known_error": "These runs use's own PAW data, which differ from the ground state's."}, "notes": ["Spin–orbit coupling is left out, which can move the gradients at and beside Ir. In our tests it moved some heavy elements' by next to nothing, and Bi's in Bi₂Se₃ by over half."], "values": {"sites": {"Ir": {"isomer_shift_mm_per_s": -0.21, "quadrupole_splitting_mm_per_s": 0.12, "Vzz_1e21_V_per_m2": 0.76, "asymmetry": 0, "Vzz_axis": "along c"}}}, "structure": {"cell": {"a": 3.089, "c": 15.463}, "sites": [["Mg", "1a", 0, 0, 0], ["Mg", "2g", 0, 0, 0.1999], ["Mg", "2g", 0, 0, 0.3997], ["Rh", "2h", 0.5, 0.5, 0.1003], ["Rh", "2h", 0.5, 0.5, 0.2996], ["Ir", "1d", 0.5, 0.5, 0.5]], "relaxed_in": "r²SCAN", "starting_structure": "a calculated one from the Alexandria database"}, "ground_state": {"method": "r²SCAN", "program": "dft", "energy_above_hull_meV_per_atom": 20, "magnetic_order": "none"}, "notes_on_the_results": {"notes": ["The parameters are for atoms at rest. Velocities are for the γ ray of 73 keV. The splitting has the sign of eQVzz, for the ground level's tabulated quadrupole moment Q of +751 mb (Stone, IAEA, INDC(NDS)-0833, 2021).", "By Löwdin's projections in the DFT code, Ir's d orbitals hold 8.58 electrons, and dxy + dx²−y² − (dxz + dyz)/2 − dz² is −0.05, with z along the axis of Vzz. These counts move charge from anions to cations, so they compare only between sites with like neighbours, and to about 0.03 electron. A positive imbalance makes Vzz more positive, but uneven p orbitals, which aren't counted, often outweigh it.", "The isomer shift is against Ir metal, from the density at the nucleus by a straight line that is fitted to the measured shifts of 7 sites. So few sites make the known error itself unsure, and five of them are complex ions, which we calculated in salts of our own choice."]}, "run_times": {"this_property": ["r²SCAN single point with electric field gradients (10 atoms, 2,704 k-points): 41 s on 4 vCPUs (Intel Xeon).", "r²SCAN single point with electric field gradients on a coarser k-mesh as a check (10 atoms, 1,350 k-points): 61 s on 4 vCPUs (Intel Xeon).", "r²SCAN single point (10 atoms, 576 k-points): 23 s on 4 vCPUs (AMD EPYC).", "Together these used 8.3 vCPU-minutes."]}}